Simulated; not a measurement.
{"formula": "BeSiAsP", "space_group": "I2_12_12_1", "property": "point defect", "of": {"defect": "C on P's site"}, "method": {"name": "r²SCAN supercell at one k-point, searched from several starting structures in PBEsol, corrected for its size, and set against HSE06's band edges", "program": "VASP 6.6.1, with our DFT code for the band edges and the permittivity, and pydefect 0.10.1 for the correction", "known_error": "Twenty-four acceptors' levels were 0.26 eV from measured ones on average, and mostly too deep; formation energies were 0.5 eV off for Schottky and Frenkel pairs, nearly all in halides, and a like calculation of neutral oxygen vacancies was 0.8 eV off."}, "notes": ["Charges from +1 to −1 were calculated, in a supercell of 48 atoms whose images lie 9.8 Å apart. There, at one mean-value k-point, away from Γ, VASP relaxed nine defect structures with PBEsol, and then, with r²SCAN, the best at each charge that the defect held. A relaxation stops, often at its first step in the second functional, once it is predicted to gain under 4 meV more in the first or 8 meV in the second, and that gain is counted. One that runs out of steps may have up to 50 meV left. The size correction (after Kumagai and Oba) uses a static permittivity of 10.1 to 10.5 by axis.", "Only the nearest neighbours are listed, so longer bonds may be left out.", "The remaining notes are on the crystal's structure and ground state.", "The gap in r²SCAN is typically 20 to 30% too narrow, by our tests."], "caution": "Some of these results are doubtful; see the notes after them.", "structure": {"cell": {"a": 5.221, "b": 5.233, "c": 10.416}, "sites": [["Be", "4c", 0, 0.25, 0.119], ["Si", "4c", 0, 0.25, 0.6213], ["As", "4a", 0.7692, 0, 0.25], ["P", "4b", 0.25, 0.0107, 0]], "relaxed_in": "r²SCAN", "starting_structure": "a calculated one from the Open Quantum Materials Database"}, "values": {"host_band_gap_eV": 1.53, "stable_charges": [0, -1], "transition_levels": [{"charges": "0/-1", "above_valence_band_eV": 0.07, "below_conduction_band_eV": 1.46, "kind": "shallow acceptor"}], "formation_energy_with_fermi_level_at_valence_band_top_eV": {"0": 2.42, "-1": 2.48}, "formation_energy_with_fermi_level_in_mid_gap_eV": 1.72, "growth_for_these_energies": {"favours_the_defect": "most", "chemical_potentials_from_elements_at_0_K_eV": {"C": -0.13, "P": -0.49}, "in_equilibrium_with": ["the phases into which the crystal would decompose, in its place", "solid BeSiAs₂ from the Materials Project", "solid BeSiP₂ from the Materials Project", "solid BeAs₂ (structure by analogy)", "solid Be₂C from the Materials Project", "solid SiC from the Materials Project"]}}, "ground_state": {"method": "r²SCAN", "program": "our DFT code", "energy_above_hull_meV_per_atom": 8, "magnetic_order": "none"}, "notes_on_the_results": {"notes": ["Aligned by the mean electrostatic potential, HSE06's valence-band top lies 0.27 eV below r²SCAN's, and its conduction-band bottom 0.09 eV above r²SCAN's, whose gap is 1.17 eV with the supercell's settings. Unless it is said below, a deep level stays put while those edges move, so its depth changes by that edge's shift.", "The level (0/−1) is shallow: no deeper state of its hole was found by a search that began in PBEsol, and a hydrogen-like model with a calculated band mass of 0.5 free-electron masses binds it by roughly 0.065 eV.", "At a charge of −1, it has 2 Be at 1.87 Å and 2 Si at 1.88 Å, where P had 2 Be at 2.19 Å and 2 Si at 2.27 Å.", "These energies put the crystal 8 meV per atom above its competing phases of other formulas, which is within the functional's error, so it is taken as level with them, which narrows the chemical potentials' range or fixes them.", "With the Fermi level at the valence-band top, the formation energy is 5.13 eV at a charge of +1. By these runs that charge is never stable, and in a larger cell the defect may not keep it.", "Another form of this crystal is 5 meV per atom lower, so this one may be unstable to a distortion that this supercell can't hold."]}, "run_times": {"this_property": ["Our DFT code, r²SCAN single point (8 atoms, 72 k-points): 6 s on 4 vCPUs (AMD EPYC).", "Our DFT code, HSE06 single point with band energies, 2 runs (8 atoms, 5×5×5 k-mesh): 47 s (bands at 2 k-points) and 49 s (bands at 1 k-point) on 16 vCPUs (AMD EPYC).", "Our DFT code, r²SCAN single point with band energies (8 atoms, 128 k-points, bands at 4 k-points): 9 s on 4 vCPUs (AMD EPYC).", "Our DFT code, r²SCAN DFPT Γ-point phonons, permittivity and Born charges with their ground state (8 atoms, 144 k-points, 9×9×9 k-mesh for the density and further k-points of its own for the field's response): 36 s on 16 vCPUs (AMD EPYC).", "pydefect, finite-size charge corrections, 8 runs: 2 s each on 4 vCPUs (AMD EPYC), summing to 16 s.", "Its runs, timed or not, include those on the perfect crystal, and any on an element, but not those behind its hull of competing phases."]}}